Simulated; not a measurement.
{"formula": "YMg4Pd15", "space_group": "P4/mmm", "property": "plasma frequency and Fermi velocity", "method": {"name": "r²SCAN", "program": "The DFT code and BoltzTraP2 26.3.1", "known_error": "In our tests on 28 metals, its plasma frequencies missed the measured ones by 13% in the median and were mostly too high, most of all in the magnets Fe and FeSn, at 1.7 and 2.6 times the measured."}, "notes": ["BoltzTraP2 interpolated the bands from 7854 irreducible k-points. The sums over the Fermi surface are at 300 K, without spin–orbit coupling. The plasma frequency is Drude's, unscreened. All electrons are taken to have one mean free path λ, which isn't calculated. Correlations that make electrons heavier are left out."], "values": {"plasma_frequency_eV": 4.34, "rms_fermi_velocity_1e5_m_per_s": 3.56, "resistivity_times_mean_free_path_1e-16_ohm_m2": 11.8, "lowest_plasma_frequency_eV": 3.65, "highest_plasma_frequency_eV": 4.64, "resistivity_times_mean_free_path_along_best_axis_1e-16_ohm_m2": 10.6, "resistivity_times_mean_free_path_along_worst_axis_1e-16_ohm_m2": 15.3}, "structure": {"cell": {"a": 3.998, "c": 19.538}, "sites": [["Y", "1a", 0, 0, 0], ["Mg", "2g", 0, 0, 0.2066], ["Mg", "2g", 0, 0, 0.4018], ["Pd", "1c", 0.5, 0.5, 0], ["Pd", "2e", 0, 0.5, 0.5], ["Pd", "2h", 0.5, 0.5, 0.206], ["Pd", "2h", 0.5, 0.5, 0.4026], ["Pd", "4i", 0, 0.5, 0.1078], ["Pd", "4i", 0, 0.5, 0.3044]], "relaxed_in": "r²SCAN", "starting_structure": "a calculated one from the Alexandria database"}, "ground_state": {"method": "r²SCAN", "program": "dft", "energy_above_hull_meV_per_atom": 15, "magnetic_order": "none"}, "notes_on_the_results": {"notes": ["The plasma frequency is 4.64 eV in the ab plane and 3.65 along c, with a root mean square of 4.34. On their own k-mesh, these sums have 0.88 states per eV and atom at the Fermi level.", "The resistivity times λ is 10.6 × 10⁻¹⁶ Ω m² in the ab plane and 15.3 along c, with a harmonic mean of 11.8."]}, "run_times": {"this_property": ["r²SCAN single point with band energies, 35 runs (20 atoms, 144 k-points): from 7 s (bands at 40 k-points) to 2.2 min (bands at 320 k-points) on 16 vCPUs, summing to 36 min.", "BoltzTraP2, band interpolation and Boltzmann transport, 6 runs (20 atoms, 15 bands): from 4 s (40 irreducible k-points) to 79 s (2,975 irreducible k-points) on 4 vCPUs (Intel Xeon), summing to 2.0 min.", "BoltzTraP2, band interpolation and Boltzmann transport (20 atoms, 15 bands, 7,854 irreducible k-points): 5.0 min on 32 vCPUs (AMD EPYC).", "Together these used 12 vCPU-hours."]}}